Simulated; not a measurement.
{"formula": "RhPd6Au", "space_group": "P4/mmm", "property": "band gap", "method": {"name": "HSE06, without phonons or spin–orbit coupling", "program": "dft", "known_error": "In our tests HSE06 closed several narrow gaps, of up to 0.3 eV, and an optical one of 0.75 eV. A zero can also be false where the real crystal has a lower symmetry."}, "notes": ["The remaining notes are on the crystal's structure and ground state.", "The magnetic orders were compared without spin–orbit coupling, which is strong on Rh, and can change which is lowest.", "r²SCAN can give a metal moments that are too large, or that the real one lacks, and can choose the wrong order."], "structure": {"cell": {"a": 3.925, "c": 7.886}, "sites": [["Rh", "1a", 0, 0, 0], ["Pd", "1c", 0.5, 0.5, 0], ["Pd", "1d", 0.5, 0.5, 0.5], ["Pd", "4i", 0, 0.5, 0.2424], ["Au", "1b", 0, 0, 0.5]], "relaxed_in": "r²SCAN", "starting_structure": "a calculated one from the Alexandria database"}, "values": {"band_gap_eV": 0.0}, "ground_state": {"method": "r²SCAN", "program": "dft", "energy_above_hull_meV_per_atom": 29, "band_gap_eV": 0.0, "band_gap_with_spin_orbit_eV": 0.0, "magnetic_order": "ferromagnetic"}, "notes_on_the_results": {"notes": ["Neither spin has a gap at the Fermi level in HSE06."]}, "run_times": {"this_property": ["HSE06 single point with band energies (8 atoms, 128 k-points, bands at 9 k-points, spin-polarised): 43 s on 16 vCPUs (AMD EPYC).", "HSE06 single point (8 atoms, 128 k-points, spin-polarised): 32 s on 16 vCPUs (AMD EPYC).", "Together these used 20 vCPU-minutes."]}}